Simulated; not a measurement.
{"material": "amorphous Ge₃₁Se₅₃Te₁₆", "family": "infrared chalcogenide glasses", "design": {"base": "Se", "second": "Te", "second_percent": 16, "third": "Ge", "third_percent": 31, "fourth": null, "fourth_percent": 0}, "nominal_atomic_percent": {"Ge": 31.0, "Se": 53.0, "Te": 16.0}, "method": "One cell of this glass, which learned potentials quenched from the melt and DFT then relaxed. One cell's values scatter about the glass's. The melts were cooled under a load, which was chosen to bring six trial glasses near their measured densities. So fast a quench leaves more disorder than a real glass has, and the composition may really crystallise or unmix. VASP then calculated the cells in r²SCAN+rVV10 at one k-point, without spin. A cell counts as relaxed if no force is over 0.15 eV/Å. A learned potential proposes how the ions follow a strain or a field, and directions in which it slides are pinned. That can leave one cell's modulus a fifth too high. The moduli are Voigt's averages, an upper bound. Neighbours are counted within 0.4 Å of the sum of their covalent radii but not across four-membered rings, and their means are over the atoms. The mean bond length averages each kind of bond's median. The formation energy is from the elements' crystals and molecules, whose runs had their own cutoff and k-meshes, with no correction. The electrons' responses are plain r²SCAN's. The spectrum is of independent electrons on a finer mesh, with the empty bands raised by HSE06's shift. Tauc's line is fitted where α is 100,000 to 400,000 per cm. The index is at 1550 nm, from that spectrum alone. The index leaves out the defects' absorption, below the Tauc gap or under 0.25 eV in r²SCAN. A nearly gapless cell's index can be a fifth from the others'.", "check_against_measurements": {"summary": "Against measurements on chalcogenide films and glasses, this method's mean error, and its root-mean-square error in a change, were: density 3% low and 4% (32 cases, and 1 with no value); Young's modulus 14% low and 20% (32 cases); index 7% high and 11% (18 cases); dielectric constant κ 4% high and 24% (8 cases, and 2 with no value); Tauc gap 22% low and 29% (27 cases). Over amorphous materials of all sorts, they were 1% high and 2% for 50 bond lengths, and 1% high and 13% for 53 coordination numbers. Between like materials the Tauc gap did no better than predicting no change. There were too few cases to judge dielectric constant κ. No formation energy or thermal conductivity was compared.", "properties": {"density": {"bar": "met", "least_change_taken_as_resolved": "10%"}, "Young's modulus": {"bar": "missed, with an error in a change of 20%, against a bar of 13% and 44% for predicting no change", "least_change_taken_as_resolved": "22%"}, "refractive index": {"bar": "missed, with an error in a change of 11%, against a bar of 3.5% and 22% for predicting no change", "least_change_taken_as_resolved": "13%"}, "mean bond length": {"bar": "missed, with an error in a change of 2.7% among films, against a bar of 2% and 22% for predicting no change", "least_change_taken_as_resolved": "4%"}, "mean coordination number": {"bar": "missed, with an error in a change of 13% (15% among films), against a bar of 10% and 69% for predicting no change", "least_change_taken_as_resolved": "17%"}}, "failed": {"Tauc gap, between like materials": "an error in a change of 29%, against a bar of 9% and 24% for predicting no change"}}, "atoms_in_the_cell": {"Ge": 31, "Se": 53, "Te": 16}, "density_g_per_cm3": 4.537, "youngs_modulus_gpa": 18.913, "mean_coordination": 2.6, "mean_bond_length_angstrom": 2.437, "formation_energy_ev_per_atom": -0.156, "bulk_modulus_gpa": 14.591, "shear_modulus_gpa": 7.365, "failures": [], "structure_from_the_learned_potential": {"cubic_cell_side_angstrom": 14.637, "positions_angstrom": {"Ge": [[13.172, 7.662, 9.928], [3.858, 2.226, 2.01], [8.736, 11.611, 12.334], [5.884, 0.165, 4.198], [14.538, 14.377, 9.219], [4.002, 9.17, 3.449], [6.622, 7.389, 3.258], [3.12, 13.905, 0.232], [8.079, 1.569, 7.163], [7.993, 5.963, 10.954], [1.508, 9.409, 10.669], [10.957, 5.373, 11.423], [12.373, 0.708, 6.992], [11.395, 0.279, 0.608], [5.068, 6.0, 9.038], [2.996, 12.642, 3.741], [12.97, 11.017, 8.093], [14.636, 7.346, 3.034], [11.674, 11.574, 14.537], [14.329, 12.222, 5.735], [7.701, 11.577, 9.369], [3.081, 3.248, 7.704], [11.672, 9.032, 2.496], [1.882, 4.36, 4.352], [1.47, 4.137, 0.339], [9.805, 12.023, 1.429], [2.577, 12.824, 11.466], [10.922, 3.54, 5.416], [12.864, 2.917, 13.448], [10.087, 6.104, 3.928], [7.666, 12.527, 6.573]], "Se": [[13.094, 13.46, 14.398], [5.921, 1.062, 1.96], [8.837, 13.266, 10.621], [13.004, 12.671, 9.852], [12.366, 2.364, 1.069], [0.403, 10.378, 7.044], [7.325, 10.053, 11.135], [0.588, 2.772, 13.215], [10.873, 10.624, 12.535], [9.387, 3.877, 3.624], [9.145, 3.875, 11.228], [11.007, 6.804, 1.848], [9.292, 14.177, 7.098], [3.587, 10.774, 5.123], [0.75, 7.786, 9.089], [2.019, 9.13, 2.073], [4.62, 7.184, 4.543], [12.338, 5.478, 9.476], [5.889, 12.571, 8.165], [7.413, 6.122, 8.69], [0.298, 14.317, 6.791], [1.707, 0.25, 10.667], [9.628, 10.185, 2.914], [1.992, 3.94, 9.704], [6.958, 5.557, 1.789], [12.62, 2.015, 4.889], [4.37, 1.231, 8.058], [13.053, 9.839, 0.748], [11.649, 9.225, 8.906], [14.355, 10.029, 12.083], [1.223, 6.343, 14.076], [0.437, 3.758, 2.5], [3.558, 8.59, 11.548], [4.449, 5.024, 6.967], [5.95, 9.369, 2.06], [3.804, 3.661, 0.106], [7.051, 2.026, 5.074], [13.388, 7.9, 12.299], [1.965, 0.773, 1.681], [9.926, 3.052, 7.544], [11.995, 11.958, 6.11], [4.235, 12.348, 1.715], [4.124, 3.731, 3.831], [1.313, 2.868, 6.151], [11.741, 5.783, 5.586], [2.089, 11.452, 9.601], [8.421, 7.555, 4.83], [13.139, 8.857, 4.321], [9.778, 7.434, 11.547], [8.772, 10.612, 7.454], [3.65, 14.552, 5.021], [1.691, 12.396, 13.658], [12.148, 5.201, 13.448]], "Te": [[0.415, 12.522, 3.282], [10.372, 14.114, 2.821], [8.293, 6.715, 14.581], [4.142, 4.498, 10.999], [6.171, 6.535, 12.722], [11.658, 1.426, 11.66], [6.469, 2.077, 9.18], [3.203, 7.596, 0.343], [9.609, 0.662, 13.418], [13.642, 2.154, 9.06], [5.141, 13.043, 11.78], [4.552, 0.672, 13.165], [7.026, 12.469, 4.083], [4.423, 8.548, 9.148], [7.633, 12.244, 14.617], [1.274, 6.692, 5.283]]}}, "structure_relaxed_by_dft": {"cubic_cell_side_angstrom": 14.586, "positions_angstrom": {"Ge": [[13.122, 7.606, 9.875], [3.798, 2.199, 2.018], [8.732, 11.6, 12.27], [5.815, 0.203, 4.218], [14.489, 14.27, 9.192], [4.028, 9.119, 3.488], [6.681, 7.369, 3.291], [3.068, 13.843, 0.237], [8.055, 1.576, 7.197], [7.937, 6.012, 10.946], [1.464, 9.407, 10.573], [10.924, 5.364, 11.356], [12.343, 0.572, 6.962], [11.373, 0.285, 0.601], [4.98, 6.054, 9.044], [2.991, 12.589, 3.737], [12.891, 10.926, 8.027], [0.058, 7.257, 3.03], [11.678, 11.537, 14.482], [14.282, 12.12, 5.675], [7.699, 11.55, 9.313], [3.031, 3.235, 7.712], [11.67, 8.971, 2.476], [1.869, 4.359, 4.363], [1.43, 4.121, 0.352], [9.789, 11.957, 1.41], [2.564, 12.77, 11.419], [10.895, 3.437, 5.354], [12.821, 2.92, 13.379], [10.13, 6.024, 3.849], [7.635, 12.502, 6.523]], "Se": [[13.09, 13.44, 14.35], [5.882, 1.073, 1.973], [8.809, 13.27, 10.559], [12.877, 12.611, 9.766], [12.312, 2.388, 1.055], [0.386, 10.264, 6.99], [7.332, 10.023, 11.081], [0.594, 2.729, 13.169], [10.889, 10.659, 12.438], [9.381, 3.808, 3.543], [9.068, 3.899, 11.218], [11.017, 6.761, 1.764], [9.287, 14.143, 7.06], [3.591, 10.74, 5.142], [0.744, 7.751, 9.006], [2.046, 9.075, 2.094], [4.724, 7.196, 4.661], [12.329, 5.403, 9.429], [5.85, 12.511, 8.107], [7.335, 6.153, 8.686], [0.306, 14.217, 6.76], [1.64, 0.251, 10.689], [9.662, 10.162, 2.951], [1.927, 3.957, 9.679], [7.018, 5.545, 1.801], [12.585, 1.882, 4.86], [4.336, 1.232, 8.108], [13.055, 9.8, 0.738], [11.569, 9.134, 8.825], [14.205, 10.059, 11.9], [1.238, 6.334, 14.04], [0.394, 3.778, 2.536], [3.52, 8.676, 11.521], [4.451, 4.98, 6.988], [5.95, 9.306, 2.049], [3.767, 3.651, 0.129], [6.968, 2.047, 5.143], [13.338, 7.892, 12.24], [1.89, 0.762, 1.691], [9.852, 3.137, 7.492], [11.933, 11.89, 6.033], [4.223, 12.3, 1.715], [4.094, 3.682, 3.835], [1.206, 2.932, 6.186], [11.812, 5.642, 5.473], [2.025, 11.467, 9.506], [8.514, 7.493, 4.827], [13.111, 8.749, 4.311], [9.781, 7.445, 11.483], [8.756, 10.576, 7.378], [3.596, 14.492, 5.058], [1.737, 12.238, 13.621], [12.135, 5.212, 13.378]], "Te": [[0.421, 12.439, 3.232], [10.34, 14.06, 2.809], [8.284, 6.772, 14.545], [4.021, 4.611, 11.008], [6.138, 6.682, 12.695], [11.579, 1.425, 11.602], [6.438, 2.114, 9.189], [3.256, 7.46, 0.441], [9.548, 0.693, 13.415], [13.576, 2.094, 9.008], [5.116, 13.033, 11.708], [4.45, 0.707, 13.107], [6.938, 12.451, 4.055], [4.424, 8.625, 9.142], [7.613, 12.079, 14.56], [1.34, 6.711, 5.283]]}}, "run_times": ["melt and quench on a learned NEP in LAMMPS, and an anneal on PET-MAD-S 1.6, 6 runs (100 atoms): 915 to 983 s each on 4 vCPUs (AMD EPYC).", "r²SCAN+rVV10 relaxation in VASP, 6 runs (100 atoms): 454 to 2,380 s each on 16 vCPUs (AMD EPYC).", "r²SCAN response to a field in VASP, 4 runs (100 atoms): 1,493 to 2,316 s each on 16 vCPUs (AMD EPYC, Intel Xeon).", "r²SCAN+rVV10 force constants in VASP, 4 runs (100 atoms): 477 to 896 s each on 16 vCPUs (AMD EPYC, Intel Xeon).", "r²SCAN+rVV10 elastic constants in VASP, 6 runs (100 atoms): 663 to 1,082 s each on 16 vCPUs (AMD EPYC, Intel Xeon).", "HSE06 levels in VASP, 4 runs (100 atoms): 159 to 297 s each on 16 vCPUs (AMD EPYC, Intel Xeon).", "r²SCAN optical spectrum in VASP, 4 runs (100 atoms): 488 to 736 s each on 16 vCPUs (AMD EPYC, Intel Xeon)."]}